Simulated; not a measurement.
{"title": "Ru dissolved in TiB₂", "series": ["Guests in TiB₂, between the sites", "Guests in TiB₂, on the B site", "Guests in TiB₂, on the Ti site", "Ru in conducting borides, oxides and phosphides, between the sites", "Ru in conducting borides, oxides and phosphides, on a metal's site", "Ru in conducting borides, oxides and phosphides, on a non-metal's site"], "method": "Plane-wave PAW DFT in our DFT code, in a neutral periodic cell of the ideal crystal, of fixed size, at 0 K, with no zero-point energy or spin–orbit coupling. The learned potential PET-OMat-S 1.0 proposed starting structures, and gives none of the values. r²SCAN relaxed them with quicker settings: a 2×2×2 k-mesh, a smearing of 0.2 eV, coarser grids, larger cores for a host's late metals, and plane waves that fade out around 390 eV. r²SCAN's energies are single points at those structures, on a 6×6×5 mesh (interpolated from a coarser one) with that cutoff at 450 eV and a search for lower electronic and magnetic states, and are extrapolated from a smearing of 0.1 eV to none. PBEsol, RPBE and optB86b-vdW gave single points on the coarse mesh, with spin only where r²SCAN has moments and with those structures stretched to each one's own lattice, and take r²SCAN's correction for the mesh.", "definitions": "A solution energy is that of putting one guest atom in the crystal, and is positive where that costs energy. The guest comes from hexagonal close-packed Ru. A removed host atom goes to a reservoir at either of two limits. Each is where the host meets that pure element (hexagonal close-packed Ti; α-rhombohedral B) or, if that comes first, where the other element's vacancies cost nothing. Each method has its own limits, which are named as in r²SCAN. These are outer bounds, which ignore antisites, the host's other compounds and any that the guest would form. A relaxation volume is by how much the defect would swell the crystal at a fixed shape (which the bulk modulus also assumes), from the cell's pressure. The strain energy is roughly what that swelling would take off the solution energy, and hasn't been taken off. A route's highest saddle includes the making of any vacancy, and so is its activation energy in equilibrium, along its easiest direction. Routes and sites that aren't listed aren't compared, and may be lower.", "known_errors": "These solution energies haven't been checked against measurements. Interstitials' barriers in compounds haven't been checked against measurements. In compounds, activation energies were on average 51% off the measured ones, and 9 of 10 were too high. That misses our mark for the values. In tests, a final mesh 1.6 times as dense moved 9 solution energies by 0.03 eV on average (0.9% of their size, and 0.06 eV at most). Cells of twice the size moved 15 solution energies by 0.05 eV on average (1.4% of their size, and 0.19 eV at most). VASP in our DFT code's place moved 9 solution energies by 0.01 eV on average (0.3% of their size, and 0.03 eV at most).", "doubts": ["Some of these results are doubtful; see the notes after them."], "host": {"name": "TiB₂", "structure": "AlB₂ type", "space_group": "P6/mmm (191)", "r²SCAN lattice constants, Å": [3.025, 3.025, 3.222], "r²SCAN bulk modulus, GPa": 263, "supercell": "192 sites, at least 12.1 Å from their images", "formation energy, eV per atom": {"r²SCAN": -1.12, "PBEsol": -1.13, "RPBE": -1.04, "optB86b-vdW": -1.1}, "r²SCAN mean Bader charges, e": {"Ti": 1.54, "B": -0.77}, "r²SCAN chemical potentials, in eV from the pure elements'": {"Ti-rich": {"Ti": 0.0, "B": -1.68}, "B-rich": {"Ti": -3.36, "B": 0.0}}}, "sites": {"on the Ti site": {"solution energy, eV": {"against pure Ti": {"r²SCAN": 4.09, "PBEsol": 3.94, "RPBE": 3.75, "optB86b-vdW": 3.94}, "Ti-rich": {"r²SCAN": 4.09, "PBEsol": 3.94, "RPBE": 3.75, "optB86b-vdW": 3.94}, "B-rich": {"r²SCAN": 0.72, "PBEsol": 0.55, "RPBE": 0.65, "optB86b-vdW": 0.65}}, "agreement": "r²SCAN, PBEsol, RPBE and optB86b-vdW put its value against pure Ti from 3.75 to 4.09 eV, a spread of 8% of r²SCAN's value.", "in r²SCAN": {"guest's nearest atoms' distances, Å": {"B": [2.39, 2.39, 2.39, 2.39, 2.39, 2.39, 2.39, 2.39, 2.39, 2.39, 2.39, 2.39], "Ti": [3.03, 3.03, 3.03, 3.03, 3.03, 3.03]}, "guest's Bader charge, e": 0.27, "guest's Bader volume, Å³": 13.2, "guest's moment, μB": 0.0, "relaxation volume, Å³": -0.2, "those distances in the perfect crystal, Å": {"B": [2.38, 2.38, 2.38, 2.38, 2.38, 2.38, 2.38, 2.38, 2.38, 2.38, 2.38, 2.38], "Ti": [3.02, 3.02, 3.02, 3.02, 3.02, 3.02]}, "guest's distance from the site, Å": 0.0, "largest move of a host atom, Å": 0.02, "strain energy of the fixed cell, eV": 0.0, "atoms around the guest (x y z from it, Å)": "B 0.00 1.75 1.63; B -1.51 0.87 1.63; B 1.52 0.87 1.63; B -1.51 0.87 -1.63; B 0.00 -1.75 1.63; B -1.51 -0.87 1.63; B 1.52 -0.88 1.63; B 0.00 -1.75 -1.63; B 1.51 0.87 -1.63; B 1.52 -0.87 -1.63; B -1.52 -0.87 -1.63; B 0.00 1.75 -1.63; Ti -1.51 2.62 0.00; Ti -3.03 0.00 0.00; Ti 3.03 0.00 0.00; Ti 1.51 -2.62 0.00; Ti -1.51 -2.62 0.00; Ti 1.51 2.62 0.00; Ti 0.00 0.00 3.24; Ti 0.00 0.00 -3.24"}}, "on the B site": {"solution energy, eV": {"against pure B": {"r²SCAN": 7.36, "PBEsol": 7.57, "RPBE": 7.07, "optB86b-vdW": 7.34}, "Ti-rich": {"r²SCAN": 5.68, "PBEsol": 5.87, "RPBE": 5.52, "optB86b-vdW": 5.69}, "B-rich": {"r²SCAN": 7.36, "PBEsol": 7.57, "RPBE": 7.07, "optB86b-vdW": 7.34}}, "agreement": "r²SCAN, PBEsol, RPBE and optB86b-vdW put its value against pure B from 7.07 to 7.57 eV, a spread of 7% of r²SCAN's value.", "in r²SCAN": {"guest's nearest atoms' distances, Å": {"B": [1.96, 1.96, 1.97], "Ti": [2.47, 2.47, 2.47, 2.47, 2.47, 2.48]}, "guest's Bader charge, e": -1.25, "guest's Bader volume, Å³": 15.3, "guest's moment, μB": 0.0, "relaxation volume, Å³": 16.9, "those distances in the perfect crystal, Å": {"B": [1.75, 1.75, 1.75]}, "guest's distance from the site, Å": 0.01, "largest move of a host atom, Å": 0.22, "strain energy of the fixed cell, eV": 0.14, "atoms around the guest (x y z from it, Å)": "B -1.70 0.98 0.00; B 0.01 -1.96 0.00; B 1.71 0.98 0.00; Ti -1.57 -0.91 1.67; Ti -1.57 -0.91 -1.67; Ti 0.01 1.82 -1.67; Ti 0.01 1.82 1.67; Ti 1.59 -0.91 1.67; Ti 1.59 -0.91 -1.67; B -3.07 0.00 0.00; B -1.53 2.66 0.00; B -1.53 -2.67 0.00; B 1.55 2.66 0.00; B 1.55 -2.67 0.00; B 3.09 0.00 0.00; B 0.01 0.00 3.22; B 0.01 0.00 -3.22; B -3.02 -1.75 0.00"}}, "added, as an interstitial": {"solution energy, eV": {"r²SCAN": 10.84, "PBEsol": 10.91, "RPBE": 10.45, "optB86b-vdW": 10.67}, "agreement": "r²SCAN, PBEsol, RPBE and optB86b-vdW put it from 10.45 to 10.91 eV, a spread of 4% of r²SCAN's value.", "in r²SCAN": {"form": "The guest lies off the sites, 1.25 Å from the nearest. Empty or shared site: Ti (1.2 Å from the guest). An atom of Ti lies off the sites, 1.97 Å from the guest.", "guest's nearest atoms' distances, Å": {"Ti": [1.97, 2.27, 2.37], "B": [2.02, 2.02, 2.22, 2.22, 2.33, 2.33]}, "guest's Bader charge, e": -0.53, "guest's Bader volume, Å³": 12.9, "guest's moment, μB": 0.0, "relaxation volume, Å³": 23.7, "atoms around the guest (x y z from it, Å)": "Ti 0.22 -1.96 0.00; B 0.12 0.58 -1.93; B 0.12 0.58 1.93; B -1.40 -0.34 -1.69; B -1.40 -0.34 1.69; Ti -1.61 1.60 0.00; B 1.60 -0.36 -1.65; B 1.60 -0.36 1.65; Ti 1.78 1.55 0.00; B 0.12 2.30 -1.69; B 0.12 2.30 1.69; B -1.39 -2.15 -1.67; B -1.39 -2.15 1.67; Ti -2.87 -1.24 0.00; B 1.65 -2.16 -1.70; B 1.65 -2.16 1.70; Ti 3.12 -1.27 0.00; B -2.92 0.52 -1.64; B -2.92 0.52 1.64", "strain energy of the fixed cell, eV": 0.28}}}, "compared": {"Ti-rich": {"lowest of these sites": {"r²SCAN": "Ti site", "PBEsol": "Ti site", "RPBE": "Ti site", "optB86b-vdW": "Ti site"}, "each route's highest saddle over the guest on its lowest site, eV": {"as an interstitial": {"r²SCAN": 7.09, "PBEsol": 7.25, "RPBE": 7.01, "optB86b-vdW": 7.03}, "by Ti vacancies": {"r²SCAN": 10.16, "PBEsol": 10.7, "RPBE": 9.67, "optB86b-vdW": 10.2}}, "lowest of these routes": {"r²SCAN": "as an interstitial", "PBEsol": "as an interstitial", "RPBE": "as an interstitial", "optB86b-vdW": "as an interstitial"}}, "B-rich": {"lowest of these sites": {"r²SCAN": "Ti site", "PBEsol": "Ti site", "RPBE": "Ti site", "optB86b-vdW": "Ti site"}, "each route's highest saddle over the guest on its lowest site, eV": {"as an interstitial": {"r²SCAN": 10.45, "PBEsol": 10.64, "RPBE": 10.12, "optB86b-vdW": 10.32}, "by Ti vacancies": {"r²SCAN": 6.79, "PBEsol": 7.32, "RPBE": 6.57, "optB86b-vdW": 6.91}}, "lowest of these routes": {"r²SCAN": "by Ti vacancies", "PBEsol": "by Ti vacancies", "RPBE": "by Ti vacancies", "optB86b-vdW": "by Ti vacancies"}}}, "notes_on_the_results": {"doubts": ["The route as an interstitial has doubts, which its own record lists.", "The route by Ti vacancies has doubts, which its own record lists."]}, "run_times": ["r²SCAN relaxation of the perfect supercell, in our DFT code (192 atoms): 76 s on 16 vCPUs (AMD EPYC).", "r²SCAN single points at the full cutoff, on the fine mesh with a search for lower electronic states, and on the coarse mesh, in our DFT code, 9 runs (192 to 193 atoms): 765 to 1,677 s each on 16 vCPUs (AMD EPYC, Intel Xeon).", "single points in PBEsol, RPBE, optB86b-vdW, in our DFT code, 4 runs (192 to 193 atoms): 139 to 1,829 s each on 8 vCPUs (AMD EPYC, Intel Xeon).", "relaxations of a reference crystal or molecule in each functional, in our DFT code, 8 runs (2 to 36 atoms): 6 to 37 s each on 8 vCPUs (AMD EPYC).", "a search for single sites' forms with the learned potential PET-OMat-S 1.0, which only proposes structures, 2 runs (192 atoms): 75 to 166 s each on 4 vCPUs (AMD EPYC, Intel Xeon).", "r²SCAN relaxations of one site, in our DFT code, 2 runs (192 atoms): 306 to 313 s each on 8 vCPUs (AMD EPYC).", "a search for forms and paths with the learned potential PET-OMat-S 1.0, which only proposes structures (193 atoms): 1,976 s on 8 vCPUs (AMD EPYC).", "a stretch of the search for the lowest path, which is many r²SCAN relaxations and elastic bands, in our DFT code, 7 runs (193 atoms): 1,495 to 3,291 s each on 16 vCPUs (AMD EPYC, Intel Xeon).", "single points in HSE06, in our DFT code (193 atoms): 52 s on one H200."]}